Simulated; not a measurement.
{"formula": "Ti5RhZn4", "space_group": "P4/mmm", "property": "plasma frequency and Fermi velocity", "method": {"name": "r²SCAN", "program": "The DFT code and BoltzTraP2 26.3.1", "known_error": "In our tests on 28 metals, its plasma frequencies missed the measured ones by 13% in the median and were mostly too high, most of all in the magnets Fe and FeSn, at 1.7 and 2.6 times the measured."}, "notes": ["BoltzTraP2 interpolated the bands from 3165 irreducible k-points. The sums over the Fermi surface are at 300 K, without spin–orbit coupling. The plasma frequency is Drude's, unscreened. All electrons are taken to have one mean free path λ, which isn't calculated. Correlations that make electrons heavier are left out.", "These are the figures of the magnetic order that is given, and can change much with that order."], "caution": "The crystal's structure or ground state is in some doubt; see the notes after the results.", "structure": {"cell": {"a": 3.127, "c": 15.469}, "sites": [["Ti", "1a", 0, 0, 0], ["Ti", "2g", 0, 0, 0.2013], ["Ti", "2g", 0, 0, 0.4027], ["Rh", "1d", 0.5, 0.5, 0.5], ["Zn", "2h", 0.5, 0.5, 0.1004], ["Zn", "2h", 0.5, 0.5, 0.3018]], "relaxed_in": "r²SCAN", "starting_structure": "a calculated one from the Alexandria database"}, "values": {"plasma_frequency_eV": 2.5, "rms_fermi_velocity_1e5_m_per_s": 2.63, "resistivity_times_mean_free_path_1e-16_ohm_m2": 22.1, "lowest_plasma_frequency_eV": 1.4, "highest_plasma_frequency_eV": 2.89, "resistivity_times_mean_free_path_along_best_axis_1e-16_ohm_m2": 17.0, "resistivity_times_mean_free_path_along_worst_axis_1e-16_ohm_m2": 55.3}, "ground_state": {"method": "r²SCAN", "program": "dft", "energy_above_hull_meV_per_atom": 56, "magnetic_order": "antiferromagnetic", "kind_of_order_is_decided_in_this_method": false}, "notes_on_the_results": {"notes": ["The plasma frequency is 2.89 eV in the ab plane and 1.40 along c, with a root mean square of 2.50. On their own k-mesh, these sums have 0.52 states per eV and atom at the Fermi level.", "The resistivity times λ is 17.0 × 10⁻¹⁶ Ω m² in the ab plane and 55.3 along c, with a harmonic mean of 22.1.", "The remaining notes are on the crystal's structure and ground state.", "The magnetic order is undecided, since the lowest states are too close to rank with confidence. DFT often gives a metal weak moments that the real one lacks, so this one's may not be real."]}, "run_times": {"this_property": ["r²SCAN single point with band energies, 17 runs (20 atoms, 288 k-points, spin-polarised): from 35 s (bands at 42 k-points) to 2.1 min (bands at 320 k-points) on 16 vCPUs (AMD EPYC), summing to 27 min.", "BoltzTraP2, band interpolation and Boltzmann transport, 4 runs (20 atoms): from 4 s (28 bands, 42 irreducible k-points) to 20 s (30 bands, 1,221 irreducible k-points) on 4 vCPUs (AMD EPYC), summing to 41 s.", "BoltzTraP2, band interpolation and Boltzmann transport (20 atoms, 30 bands, 3,165 irreducible k-points): 78 s on 32 vCPUs (AMD EPYC).", "Together these used 7.9 vCPU-hours."]}}